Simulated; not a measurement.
{"material": "amorphous TaYO₄ on Si", "family": "amorphous insulators on silicon, germanium and other cubic channels", "design": {"channel": "Si", "host": "Y", "guest": "Ta", "share": 0.5, "nitrogen": 0}, "what": "one periodic stack of amorphous TaYO₄ and Si(001), with two interfaces", "formula": "Ta18Y18O88Si88", "method": "A stack is periodic, with two abrupt interfaces on Si(001), and has no native oxide, interlayer, hydrogen or fixed charge. The insulator has just enough extra anions to take the electrons of the faces' cut bonds. The insulator was melted and quenched between the faces by the learned potential PET-MAD, with every mass set to 25 u, under restraints that keep the channel whole, its back bonds free of anions, the anions apart and the film unpolarised. Then r²SCAN relaxed it for up to about eight steps at one k-point, with the channel's inner planes held, and lined up the two sides by the potentials at their atoms. The insulator's edges are medians over 6 cells of the glass alone, which PET-MAD quenched and r²SCAN relaxed. They are from PBE0 with 1/ε∞ of exact exchange, in one snapshot of PET-MAD's zero-point and 300 K vibrations. The channel's edges are HSE06's at r²SCAN's lattice, with the valence edge raised as spin–orbit coupling raises r²SCAN's. The code is our DFT code, but for the channel's lattice and spin–orbit shift and the glass's ε∞, which are VASP's.", "check_against_measurements": {"summary": "This method failed its check, against internal photoemission from one group on 12 channels and photoemission from seven groups on silicon. Between channels, a change in the insulator's conduction edge over the channel's valence edge was 0.68 eV off (root mean square), where 0.5 was allowed and predicting no change gives 0.70. A change of insulator was 0.69 eV off for electrons, against 0.64, and 0.87 for holes, against 0.92. Without silica, both were about twice as far off as predicting no change. Against internal photoemission, the conduction edges of insulators other than silica lay 0.5 eV too low on silicon, on average, and 0.5 eV too high on germanium. Barriers for holes were 0.7 eV too high on average, and Al₂O₃'s and HfO₂'s on silicon 0.9 to 2.3 eV too high. Nine of the alloy channels weren't compared, SiGe among them. The channel's gap, which the barrier for electrons subtracts, is unchecked, as are the density, the permittivity and the bonds.", "properties": {}}, "caveats": ["The potential feels no long-range field, and it sets where the ions near the interface end up, and so the interface's dipole. Melting eight pairs again in r²SCAN moved their mean barriers by up to 0.7 eV, and the standard errors leave that out.", "A stack has a gap if r²SCAN gives it over 0.3 eV at its one k-point. The others are averaged in, and the mean is unsound if they are the majority.", "By our own rule, a cell is partly crystallised if its cations' strongest Bragg peak is over half a perfect crystal's. Glassy ones have 0.15 to 0.4 of it, and some lie between.", "The hybrid's gaps of these glasses can miss those of real films by about 2 eV either way. Silica's is 9.9 eV against a measured 8.9 (Afanas'ev and Stesmans, 2000)."], "against_photoemission": "This very pair wasn't compared. In the check's Ta₂O₅ on Si, the barrier for holes is 0.53 eV above one group's measured value. In the check's Y₂O₃ on Si, the insulator's conduction edge over the channel's valence edge is 0.13 eV below the median of 2 series of measurements (whose values span 0.4 eV), and the barrier for holes is 0.14 eV below the median of 2 series of measurements (whose values span 0.8 eV). This design may miss by another amount.", "this_stack": {"electron_barrier_ev": 1.367, "hole_barrier_ev": 3.442, "r2scan_gap_at_one_k_point_ev": 1.216}, "mean_of_all_stacks": {"electron_barrier_ev": 1.166, "hole_barrier_ev": 3.645, "percent_with_a_gap": 100.0}, "partly_crystallised": false, "strongest_bragg_peak_of_the_cations": 0.277, "mean_atom_of_the_channel_faces": {"bonds_to_insulator_anions": 2.0, "bonds_to_insulator_cations": 0.0, "bonds_along_the_face": 0.0, "share_with_under_four_bonds": 0.0}, "largest_force_left_ev_angstrom": 0.111, "quench_ps": 13.8, "structure_from_learned_potential": {"lattice_angstrom": [[10.88, 0.0, 0.0], [0.0, 10.88, 0.0], [0.0, 0.0, 30.793]], "sites_fractional": [["Si", 0.9777, 0.9918, 0.4411], ["Si", 0.2798, 0.2639, 0.4504], ["Si", 0.9716, 0.4746, 0.4421], ["Si", 0.264, 0.7748, 0.4352], ["Si", 0.4746, 0.976, 0.4404], ["Si", 0.7734, 0.2609, 0.4422], ["Si", 0.4806, 0.4861, 0.45], ["Si", 0.766, 0.7846, 0.4378], ["Si", 0.1288, 0.3692, 0.4036], ["Si", 0.3745, 0.1287, 0.3993], ["Si", 0.1178, 0.8822, 0.3957], ["Si", 0.3772, 0.6215, 0.3995], ["Si", 0.624, 0.3776, 0.4032], ["Si", 0.8791, 0.1313, 0.3944], ["Si", 0.6217, 0.8812, 0.3941], ["Si", 0.8732, 0.6272, 0.3993], ["Si", 0.0079, 0.2538, 0.3534], ["Si", 0.249, 0.0054, 0.3536], ["Si", 0.9993, 0.7484, 0.3534], ["Si", 0.2479, 0.4981, 0.3558], ["Si", 0.5032, 0.2522, 0.3555], ["Si", 0.7507, 0.0054, 0.3521], ["Si", 0.4993, 0.7463, 0.3533], ["Si", 0.7459, 0.5007, 0.3555], ["Si", 0.125, 0.125, 0.3092], ["Si", 0.375, 0.375, 0.3092], ["Si", 0.125, 0.625, 0.3092], ["Si", 0.375, 0.875, 0.3092], ["Si", 0.625, 0.125, 0.3092], ["Si", 0.875, 0.375, 0.3092], ["Si", 0.625, 0.625, 0.3092], ["Si", 0.875, 0.875, 0.3092], ["Si", 0.0, 0.0, 0.265], ["Si", 0.25, 0.25, 0.265], ["Si", 0.0, 0.5, 0.265], ["Si", 0.25, 0.75, 0.265], ["Si", 0.5, 0.0, 0.265], ["Si", 0.75, 0.25, 0.265], ["Si", 0.5, 0.5, 0.265], ["Si", 0.75, 0.75, 0.265], ["Si", 0.125, 0.375, 0.2208], ["Si", 0.375, 0.125, 0.2208], ["Si", 0.125, 0.875, 0.2208], ["Si", 0.375, 0.625, 0.2208], ["Si", 0.625, 0.375, 0.2208], ["Si", 0.875, 0.125, 0.2208], ["Si", 0.625, 0.875, 0.2208], ["Si", 0.875, 0.625, 0.2208], ["Si", 0.0, 0.25, 0.1767], ["Si", 0.25, 0.0, 0.1767], ["Si", 0.0, 0.75, 0.1767], ["Si", 0.25, 0.5, 0.1767], ["Si", 0.5, 0.25, 0.1767], ["Si", 0.75, 0.0, 0.1767], ["Si", 0.5, 0.75, 0.1767], ["Si", 0.75, 0.5, 0.1767], ["Si", 0.125, 0.125, 0.1325], ["Si", 0.375, 0.375, 0.1325], ["Si", 0.125, 0.625, 0.1325], ["Si", 0.375, 0.875, 0.1325], ["Si", 0.625, 0.125, 0.1325], ["Si", 0.875, 0.375, 0.1325], ["Si", 0.625, 0.625, 0.1325], ["Si", 0.875, 0.875, 0.1325], ["Si", 0.9978, 0.9995, 0.0896], ["Si", 0.2529, 0.251, 0.0883], ["Si", 0.9932, 0.5015, 0.0879], ["Si", 0.2549, 0.7474, 0.0865], ["Si", 0.4978, 0.0005, 0.0879], ["Si", 0.7495, 0.2545, 0.0872], ["Si", 0.4949, 0.502, 0.086], ["Si", 0.7462, 0.7553, 0.0878], ["Si", 0.1194, 0.3705, 0.0459], ["Si", 0.3805, 0.1302, 0.0432], ["Si", 0.126, 0.8786, 0.0468], ["Si", 0.3728, 0.6212, 0.0365], ["Si", 0.6212, 0.3787, 0.0421], ["Si", 0.8733, 0.1215, 0.045], ["Si", 0.6203, 0.878, 0.042], ["Si", 0.8694, 0.6323, 0.0433], ["Si", 0.0239, 0.2181, 0.003], ["Si", 0.2323, 0.0207, 0.0036], ["Si", 0.0205, 0.739, 0.0028], ["Si", 0.2089, 0.5105, 0.9981], ["Si", 0.5229, 0.2327, 0.9958], ["Si", 0.7328, 0.0202, 0.9991], ["Si", 0.5145, 0.7432, 0.9935], ["Si", 0.7193, 0.5327, 0.0], ["O", 0.3104, 0.5901, 0.7022], ["O", 0.7852, 0.9675, 0.9536], ["O", 0.5327, 0.4043, 0.6206], ["O", 0.8666, 0.3738, 0.4615], ["O", 0.1988, 0.4017, 0.7637], ["O", 0.5333, 0.5032, 0.8808], ["Y", 0.07, 0.9677, 0.6688], ["Ta", 0.6142, 0.6912, 0.5353], ["O", 0.4812, 0.4388, 0.755], ["O", 0.0256, 0.8047, 0.7247], ["O", 0.6361, 0.6528, 0.8219], ["O", 0.522, 0.0189, 0.4879], ["O", 0.9697, 0.0201, 0.8807], ["O", 0.932, 0.108, 0.6532], ["Y", 0.3988, 0.2629, 0.8872], ["O", 0.9159, 0.3069, 0.7025], ["Y", 0.666, 0.8678, 0.8088], ["Y", 0.7244, 0.0006, 0.5154], ["O", 0.7902, 0.6741, 0.6989], ["O", 0.9595, 0.2661, 0.9571], ["O", 0.8584, 0.898, 0.4557], ["O", 0.9587, 0.8272, 0.6304], ["O", 0.2816, 0.624, 0.8948], ["Ta", 0.8548, 0.5028, 0.7035], ["Y", 0.6048, 0.6923, 0.8971], ["O", 0.0971, 0.1755, 0.8183], ["O", 0.5768, 0.803, 0.7471], ["Y", 0.3418, 0.7694, 0.6106], ["Ta", 0.3074, 0.2012, 0.6452], ["O", 0.1064, 0.9194, 0.8074], ["O", 0.2491, 0.1921, 0.4956], ["O", 0.0588, 0.5782, 0.6826], ["O", 0.7342, 0.5978, 0.557], ["Y", 0.8742, 0.4604, 0.5423], ["O", 0.6967, 0.8747, 0.8788], ["O", 0.3384, 0.3317, 0.682], ["Y", 0.4018, 0.1031, 0.5408], ["O", 0.6575, 0.0813, 0.827], ["O", 0.7401, 0.1713, 0.481], ["Ta", 0.8633, 0.3575, 0.9195], ["O", 0.2081, 0.8871, 0.8817], ["O", 0.9267, 0.494, 0.7597], ["O", 0.7179, 0.3499, 0.5534], ["O", 0.9715, 0.4316, 0.8815], ["O", 0.6859, 0.7517, 0.4809], ["O", 0.9962, 0.0482, 0.7371], ["O", 0.9657, 0.7336, 0.5328], ["O", 0.7947, 0.9452, 0.7596], ["Ta", 0.6734, 0.2377, 0.8006], ["O", 0.8975, 0.459, 0.6406], ["O", 0.7166, 0.4201, 0.8129], ["O", 0.4632, 0.2891, 0.953], ["O", 0.3686, 0.8723, 0.4521], ["Y", 0.8039, 0.1138, 0.7163], ["O", 0.1894, 0.4491, 0.9501], ["Ta", 0.1683, 0.6938, 0.7089], ["O", 0.258, 0.2037, 0.5854], ["Y", 0.5804, 0.9684, 0.6181], ["Y", 0.0243, 0.2913, 0.7661], ["O", 0.1728, 0.7549, 0.57], ["O", 0.8913, 0.986, 0.5548], ["O", 0.84, 0.2172, 0.7835], ["Y", 0.8754, 0.5814, 0.8297], ["O", 0.1293, 0.1215, 0.9865], ["O", 0.5237, 0.5481, 0.4961], ["O", 0.4796, 0.1592, 0.6411], ["Y", 0.0799, 0.1417, 0.5451], ["O", 0.7784, 0.4603, 0.9578], ["O", 0.7048, 0.9529, 0.678], ["O", 0.2695, 0.1006, 0.8835], ["O", 0.4813, 0.8037, 0.9459], ["O", 0.1044, 0.3216, 0.641], ["O", 0.6186, 0.1012, 0.5677], ["O", 0.5412, 0.7803, 0.6531], ["O", 0.2285, 0.0836, 0.6762], ["O", 0.2991, 0.9565, 0.963], ["O", 0.6352, 0.1317, 0.9808], ["O", 0.1206, 0.6298, 0.996], ["O", 0.4026, 0.9454, 0.5886], ["Ta", 0.6601, 0.7939, 0.6963], ["O", 0.6235, 0.6373, 0.9773], ["Ta", 0.9082, 0.2716, 0.6367], ["O", 0.4744, 0.2862, 0.5488], ["O", 0.0092, 0.5283, 0.4896], ["Ta", 0.6111, 0.2753, 0.5887], ["Ta", 0.9984, 0.8621, 0.5745], ["O", 0.4677, 0.6622, 0.5686], ["Y", 0.2531, 0.7359, 0.8371], ["O", 0.2488, 0.3816, 0.8638], ["Ta", 0.1195, 0.0427, 0.8543], ["Ta", 0.1062, 0.4887, 0.6297], ["Y", 0.683, 0.0664, 0.9009], ["Ta", 0.3679, 0.938, 0.9055], ["O", 0.3812, 0.3743, 0.4601], ["O", 0.8045, 0.6494, 0.8903], ["O", 0.7307, 0.2455, 0.641], ["Y", 0.8891, 0.833, 0.9002], ["O", 0.0332, 0.0536, 0.4836], ["O", 0.1155, 0.989, 0.5891], ["O", 0.5197, 0.3043, 0.8295], ["O", 0.2631, 0.5394, 0.6172], ["O", 0.8821, 0.7915, 0.8141], ["O", 0.4376, 0.8322, 0.8617], ["O", 0.0403, 0.5291, 0.5757], ["Ta", 0.3234, 0.5104, 0.7581], ["Y", 0.3999, 0.4701, 0.5626], ["O", 0.2413, 0.5167, 0.5263], ["O", 0.7013, 0.4475, 0.7078], ["Ta", 0.9633, 0.8985, 0.7708], ["O", 0.189, 0.7249, 0.4769], ["O", 0.4869, 0.0655, 0.9026], ["Y", 0.5391, 0.3379, 0.6913], ["O", 0.6453, 0.8461, 0.5606], ["O", 0.0807, 0.6157, 0.8488], ["O", 0.6251, 0.2061, 0.7429], ["O", 0.2087, 0.6781, 0.7678], ["O", 0.7606, 0.2561, 0.8895], ["Ta", 0.1249, 0.6403, 0.5254], ["O", 0.2239, 0.8128, 0.6706], ["Ta", 0.5531, 0.496, 0.8221], ["O", 0.385, 0.5786, 0.8114], ["O", 0.9828, 0.7879, 0.9565], ["O", 0.9477, 0.2752, 0.5756], ["Ta", 0.1651, 0.505, 0.8901]]}, "structure_after_r2scan": {"lattice_angstrom": [[10.88, 0.0, 0.0], [0.0, 10.88, 0.0], [0.0, 0.0, 30.793]], "sites_fractional": [["Si", 0.9808, 0.9891, 0.4416], ["Si", 0.2852, 0.2628, 0.4482], ["Si", 0.9747, 0.4718, 0.4426], ["Si", 0.2666, 0.774, 0.4345], ["Si", 0.4775, 0.9725, 0.4391], ["Si", 0.7756, 0.2594, 0.4421], ["Si", 0.4837, 0.4847, 0.4481], ["Si", 0.7704, 0.7798, 0.4363], ["Si", 0.1307, 0.3679, 0.4036], ["Si", 0.3781, 0.1263, 0.3983], ["Si", 0.1206, 0.8817, 0.3959], ["Si", 0.3781, 0.6204, 0.3993], ["Si", 0.6266, 0.3757, 0.403], ["Si", 0.8815, 0.1295, 0.3951], ["Si", 0.6251, 0.8779, 0.3937], ["Si", 0.878, 0.6238, 0.399], ["Si", 0.008, 0.2531, 0.3533], ["Si", 0.2498, 0.0052, 0.3531], ["Si", 0.0007, 0.7491, 0.3532], ["Si", 0.2484, 0.4977, 0.3554], ["Si", 0.5044, 0.2527, 0.3548], ["Si", 0.7521, 0.0054, 0.352], ["Si", 0.4993, 0.7461, 0.3529], ["Si", 0.7472, 0.5, 0.3551], ["Si", 0.125, 0.125, 0.3092], ["Si", 0.375, 0.375, 0.3092], ["Si", 0.125, 0.625, 0.3092], ["Si", 0.375, 0.875, 0.3092], ["Si", 0.625, 0.125, 0.3092], ["Si", 0.875, 0.375, 0.3092], ["Si", 0.625, 0.625, 0.3092], ["Si", 0.875, 0.875, 0.3092], ["Si", 0.0, 0.0, 0.265], ["Si", 0.25, 0.25, 0.265], ["Si", 0.0, 0.5, 0.265], ["Si", 0.25, 0.75, 0.265], ["Si", 0.5, 0.0, 0.265], ["Si", 0.75, 0.25, 0.265], ["Si", 0.5, 0.5, 0.265], ["Si", 0.75, 0.75, 0.265], ["Si", 0.125, 0.375, 0.2208], ["Si", 0.375, 0.125, 0.2208], ["Si", 0.125, 0.875, 0.2208], ["Si", 0.375, 0.625, 0.2208], ["Si", 0.625, 0.375, 0.2208], ["Si", 0.875, 0.125, 0.2208], ["Si", 0.625, 0.875, 0.2208], ["Si", 0.875, 0.625, 0.2208], ["Si", 0.0, 0.25, 0.1767], ["Si", 0.25, 0.0, 0.1767], ["Si", 0.0, 0.75, 0.1767], ["Si", 0.25, 0.5, 0.1767], ["Si", 0.5, 0.25, 0.1767], ["Si", 0.75, 0.0, 0.1767], ["Si", 0.5, 0.75, 0.1767], ["Si", 0.75, 0.5, 0.1767], ["Si", 0.125, 0.125, 0.1325], ["Si", 0.375, 0.375, 0.1325], ["Si", 0.125, 0.625, 0.1325], ["Si", 0.375, 0.875, 0.1325], ["Si", 0.625, 0.125, 0.1325], ["Si", 0.875, 0.375, 0.1325], ["Si", 0.625, 0.625, 0.1325], ["Si", 0.875, 0.875, 0.1325], ["Si", 0.9991, 0.9983, 0.0899], ["Si", 0.2542, 0.2492, 0.0885], ["Si", 0.9946, 0.4994, 0.0882], ["Si", 0.2558, 0.7458, 0.087], ["Si", 0.4991, 0.9991, 0.088], ["Si", 0.7504, 0.2531, 0.0872], ["Si", 0.4962, 0.5004, 0.0861], ["Si", 0.7473, 0.7532, 0.0881], ["Si", 0.1201, 0.368, 0.0463], ["Si", 0.381, 0.1275, 0.0432], ["Si", 0.1269, 0.8759, 0.0475], ["Si", 0.373, 0.6192, 0.0366], ["Si", 0.6212, 0.3754, 0.0417], ["Si", 0.8733, 0.1186, 0.045], ["Si", 0.6216, 0.8753, 0.0422], ["Si", 0.8697, 0.6285, 0.0439], ["Si", 0.0258, 0.214, 0.0041], ["Si", 0.2336, 0.0164, 0.0043], ["Si", 0.0204, 0.7361, 0.0046], ["Si", 0.2083, 0.5089, 0.9991], ["Si", 0.5236, 0.2279, 0.9958], ["Si", 0.7335, 0.0162, 0.9992], ["Si", 0.5165, 0.739, 0.9947], ["Si", 0.7205, 0.5292, 0.0005], ["O", 0.3261, 0.5844, 0.7013], ["O", 0.7853, 0.9644, 0.9532], ["O", 0.5466, 0.4, 0.6188], ["O", 0.8691, 0.3723, 0.4597], ["O", 0.2105, 0.3915, 0.7624], ["O", 0.5423, 0.497, 0.88], ["Y", 0.0833, 0.9627, 0.6683], ["Ta", 0.6097, 0.6925, 0.5333], ["O", 0.4957, 0.4307, 0.7543], ["O", 0.0403, 0.7966, 0.724], ["O", 0.6463, 0.6442, 0.8203], ["O", 0.5272, 0.0172, 0.4863], ["O", 0.976, 0.0099, 0.8796], ["O", 0.9426, 0.1009, 0.6536], ["Y", 0.4045, 0.253, 0.8863], ["O", 0.9296, 0.3026, 0.7012], ["Y", 0.6834, 0.8576, 0.8067], ["Y", 0.7277, 0.9947, 0.5121], ["O", 0.8015, 0.6662, 0.6958], ["O", 0.9611, 0.2624, 0.9583], ["O", 0.862, 0.8935, 0.455], ["O", 0.9737, 0.8192, 0.6322], ["O", 0.2876, 0.6096, 0.8944], ["Ta", 0.8676, 0.4968, 0.702], ["Y", 0.6068, 0.6877, 0.8964], ["O", 0.1041, 0.163, 0.817], ["O", 0.5926, 0.7982, 0.7444], ["Y", 0.3497, 0.7764, 0.6085], ["Ta", 0.3172, 0.2003, 0.6445], ["O", 0.1175, 0.9103, 0.8063], ["O", 0.2577, 0.1899, 0.494], ["O", 0.0749, 0.5697, 0.682], ["O", 0.7227, 0.6064, 0.5624], ["Y", 0.8803, 0.4931, 0.5485], ["O", 0.7011, 0.8683, 0.8774], ["O", 0.3518, 0.3272, 0.6831], ["Y", 0.4168, 0.1065, 0.5386], ["O", 0.6697, 0.0739, 0.8255], ["O", 0.7436, 0.1704, 0.4816], ["Ta", 0.8641, 0.3526, 0.9208], ["O", 0.2133, 0.8757, 0.8815], ["O", 0.9357, 0.4895, 0.7584], ["O", 0.7421, 0.3562, 0.5536], ["O", 0.9736, 0.4255, 0.8828], ["O", 0.6958, 0.7459, 0.4809], ["O", 0.0102, 0.0411, 0.7361], ["O", 0.9654, 0.7085, 0.5395], ["O", 0.8082, 0.9387, 0.7573], ["Ta", 0.6833, 0.2299, 0.7991], ["O", 0.9137, 0.4518, 0.6385], ["O", 0.7268, 0.4107, 0.8125], ["O", 0.4659, 0.2802, 0.9517], ["O", 0.3719, 0.8698, 0.4526], ["Y", 0.8158, 0.1067, 0.7153], ["O", 0.1907, 0.445, 0.9511], ["Ta", 0.1834, 0.687, 0.7077], ["O", 0.2755, 0.2055, 0.5838], ["Y", 0.5903, 0.9708, 0.6168], ["Y", 0.0347, 0.2842, 0.7653], ["O", 0.1805, 0.7516, 0.5685], ["O", 0.8732, 0.956, 0.5589], ["O", 0.8499, 0.2102, 0.7819], ["Y", 0.8825, 0.5756, 0.8299], ["O", 0.1308, 0.1176, 0.9871], ["O", 0.5282, 0.5473, 0.4945], ["O", 0.4896, 0.1582, 0.6414], ["Y", 0.0991, 0.1443, 0.5428], ["O", 0.7789, 0.46, 0.9574], ["O", 0.7171, 0.9491, 0.6759], ["O", 0.2736, 0.0901, 0.8837], ["O", 0.4833, 0.7991, 0.9468], ["O", 0.1232, 0.3083, 0.6421], ["O", 0.628, 0.1029, 0.5663], ["O", 0.55, 0.7806, 0.6509], ["O", 0.2434, 0.0774, 0.6744], ["O", 0.3004, 0.9512, 0.9633], ["O", 0.635, 0.1262, 0.9812], ["O", 0.1198, 0.6277, 0.9948], ["O", 0.4082, 0.9539, 0.5887], ["Ta", 0.6726, 0.789, 0.6931], ["O", 0.625, 0.6343, 0.9778], ["Ta", 0.9198, 0.2628, 0.6352], ["O", 0.4941, 0.2899, 0.545], ["O", 0.014, 0.5249, 0.4904], ["Ta", 0.6288, 0.2777, 0.5853], ["Ta", 0.9996, 0.8534, 0.5755], ["O", 0.4615, 0.6628, 0.5656], ["Y", 0.2609, 0.7223, 0.8374], ["O", 0.2493, 0.3677, 0.8645], ["Ta", 0.1262, 0.0321, 0.8539], ["Ta", 0.1237, 0.4757, 0.6301], ["Y", 0.6854, 0.06, 0.9], ["Ta", 0.3714, 0.9271, 0.9065], ["O", 0.3849, 0.3733, 0.4595], ["O", 0.8091, 0.6461, 0.8899], ["O", 0.7426, 0.2397, 0.6387], ["Y", 0.8918, 0.8291, 0.9019], ["O", 0.029, 0.0435, 0.487], ["O", 0.1141, 0.9863, 0.5865], ["O", 0.5295, 0.2956, 0.8289], ["O", 0.2793, 0.5262, 0.6174], ["O", 0.891, 0.784, 0.812], ["O", 0.4414, 0.8171, 0.8634], ["O", 0.0637, 0.5156, 0.5757], ["Ta", 0.3359, 0.4994, 0.7561], ["Y", 0.4095, 0.4672, 0.5614], ["O", 0.2534, 0.5142, 0.5239], ["O", 0.7152, 0.4387, 0.706], ["Ta", 0.9764, 0.891, 0.7693], ["O", 0.1888, 0.7266, 0.4766], ["O", 0.49, 0.0548, 0.9011], ["Y", 0.5532, 0.3297, 0.6893], ["O", 0.6312, 0.8501, 0.5568], ["O", 0.0873, 0.6053, 0.8484], ["O", 0.6357, 0.1975, 0.7413], ["O", 0.2222, 0.6671, 0.7668], ["O", 0.7625, 0.2495, 0.8913], ["Ta", 0.1352, 0.634, 0.5245], ["O", 0.2374, 0.8085, 0.67], ["Ta", 0.563, 0.4874, 0.8214], ["O", 0.3939, 0.5643, 0.8107], ["O", 0.9812, 0.7891, 0.9589], ["O", 0.9648, 0.2644, 0.5761], ["Ta", 0.168, 0.493, 0.8905]]}, "definitions": "The barrier for holes is the channel's valence edge less the insulator's, and that for electrons is the insulator's conduction edge less the channel's. By our own rule, the glass's valence edge passes over one filled level for every 20 anions, which in oxides usually puts it 0.2 to 0.7 eV under the highest, and with nitrogen can put it further. Its conduction edge passes over up to as many empty levels that are spread over fewer than ten atoms.", "run_times": ["r²SCAN and HSE06 on the channel's crystal in our DFT code (8 atoms): 26 s on 16 vCPUs (Intel Xeon).", "melt, quench and vibrations of the glass with PET-MAD, 6 runs (96 atoms): 1,339 to 1,531 s each on 4 vCPUs (AMD EPYC).", "r²SCAN relaxation of the glass in our DFT code, 6 runs (96 atoms): 94 to 526 s each on 16 vCPUs (AMD EPYC, Intel Xeon).", "levels of the glass in our DFT code, once with HSE06 and twice with dielectric-dependent PBE0, 6 runs (96 atoms): 187 to 313 s each on 16 vCPUs (AMD EPYC, Intel Xeon).", "melt and quench of the insulator on the channel with PET-MAD, 10 runs (212 atoms): 615 to 3,014 s each on 16 vCPUs (AMD EPYC, Intel Xeon).", "r²SCAN relaxation of the stack in our DFT code, 10 runs (212 atoms): 126 to 382 s each on 16 vCPUs (AMD EPYC, Intel Xeon)."]}